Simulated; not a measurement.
{"formula": "Y3AgN", "space_group": "Imma", "property": "orbital make-up of the electronic states", "method": {"name": "r²SCAN, with Löwdin's projections of the states", "program": "our DFT code", "known_error": "In our tests on 61 crystals, our DFT code and VASP agreed within 0.05 eV on a centre and 1 point on a share nine times in ten, but another choice of orbitals often changes a share by 10 to 60% of itself, and typically moves a centre by 0.1 eV, or by 0.3 for an early metal's d and 0.7 for a metal's p."}, "notes": ["Our DFT code projects the states on free atoms' orbitals, made orthogonal by Löwdin's method, and our own script averages over energy, so counts and shares are approximate.", "A shell's centre is the mean energy of the middle 80% of its filled states, over all its element's atoms, and its marks are the means around their 10% and 90% points. Its count includes its share of the bonds, so a formally empty shell has one too.", "What a shell has below the lowest energy that is counted, as in the 2s bands of N, O and F, is left out, so its count can be short.", "Energies are from the Fermi level, and states are counted down to −12 eV. A shell may have gaps between its marks, so its centre is a mean and needn't be a level. Weight in a distant band can pull a mark far out, and the centre too.", "Densities of states are of both spins, and are converged to about 5%, except beside narrow peaks and in dips. Those at the Fermi level are averaged over about 0.1 eV, so beside a steep edge they take in its tail.", "The rest of the states lies in shells that aren't named, such as most elements' outer s, or in no orbital, as between the atoms. Most metals' empty p shells aren't projected on, so their neighbours' counts and shares take in part of that weight.", "The d shell of Y is wide enough to take in part of the neighbours' states, so its weight in the filled states and at the Fermi level can be too high."], "values": {"filled_shells": {"Y 4d": {"electrons_per_atom": 1.9, "centre_eV": -1.78, "lower_mark_eV": -4.5, "upper_mark_eV": -0.2}, "Ag 4d": {"electrons_per_atom": 9.7, "centre_eV": -4.97, "lower_mark_eV": -5.1, "upper_mark_eV": -4.7}, "N 2p": {"electrons_per_atom": 4.2, "centre_eV": -3.48, "lower_mark_eV": -4.4, "upper_mark_eV": -2.6}}, "states_at_the_fermi_level_per_eV_per_atom": 0.76, "mean_states_per_eV_per_atom_in_ranges_from_the_fermi_level": {"−1.5 to 0 eV": 0.61, "−0.3 to 0 eV": 0.87, "0 to 0.3 eV": 0.53, "0 to 1.5 eV": 0.53}, "shares_at_the_fermi_level_percent": {"Y 4d": 80, "Ag 4d": 2, "N 2p": 1, "the rest": 17}, "states_at_the_fermi_level_per_eV_per_atom_of_its_element": {"Y 4d": 1.02, "Ag 4d": 0.062, "N 2p": 0.049}}, "structure": {"cell": {"a": 6.82, "b": 9.429, "c": 6.737}, "sites": [["Y", "4e", 0, 0.25, 0.0842], ["Y", "8g", 0.25, 0.5437, 0.25], ["Ag", "4e", 0, 0.25, 0.5108], ["N", "4a", 0, 0, 0]], "relaxed_in": "r²SCAN", "starting_structure": "a calculated one from the Alexandria database"}, "ground_state": {"method": "r²SCAN", "program": "our DFT code", "energy_above_hull_meV_per_atom": 0, "magnetic_order": "none"}, "notes_on_the_results": {"notes": ["Within 1.5 eV of the Fermi level the density of states, per eV and atom and averaged over about 0.1 eV, is highest (1.02) at −0.30 eV. It stays above half of that from −0.58 to +0.18 eV. Within 1.5 eV of the Fermi level it is lowest (0.15) at +0.50 eV."]}, "run_times": {"this_property": ["Our DFT code, r²SCAN single point with density of states (10 atoms, 8×8×8 k-mesh, 14×14×14 k-mesh for the density of states): 44 s on 16 vCPUs (AMD EPYC)."]}}